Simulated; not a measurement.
{"material": "amorphous SiO₂/largely crystalline HfO₂ with an oxide layer of 50% Cs and 50% Hg", "family": "dipole layers between amorphous silica and largely crystalline hafnia", "design": {"dopant": "Hg", "codopant": "Cs", "share": 50}, "added_cations_1e14_per_cm2": {"Cs": 3.63, "Hg": 3.63}, "method": "Learned potentials made this structure. NEP89 quenched the two films, and PET-MAD relaxed them, and then, with every mass set to 25 u, melted the middle of the stack at 5000 K, held it at 3200 K for 4.5 ps, cooled it to 1400 K in 9 ps and then to 100 K, and relaxed it. r²SCAN at 500 eV (PAW, Γ point, dipole correction) then relaxed it for up to 12 steps, towards 0.12 eV/Å. Atoms tagged 0 stayed where the potentials put them, and those tagged 2 moved as one body. The undoped stacks' and crystalline oxides' values were calculated beforehand in the DFT code, with the same PAW files. A threshold shift is the vacuum step of a blank, which is the same stack with a layer of HfO₂, less this stack's.", "check_against_measurements": "This method missed its check: for six elements, differences between mean shifts were 0.32 V off, where 0.25 was allowed and predicting no change gives 0.44. That supports a large change's direction, and not its size. The other quantities are unchecked. No measured shift was compared for Cs. No measured shift was compared for Hg.", "limits": "There is no silicon channel, gate metal or fixed charge, and the layer was put at the interface by hand. The potentials have no explicit long-range electrostatics. PET-MAD's energies favour large dipoles more than r²SCAN's do, so it probably exaggerates differences between layers. The slab's free faces can set its gap. The melt's height is fixed by an assumed volume for each oxide, which the added thickness mostly repeats.", "note": "This is one small glass. Its step scatters from glass to glass by 0.6 to 1.2 V, depending on the layer, so only the mean of many is a prediction. A state's shares are as the DFT code divides it among the atoms, and another division would give other shares.", "zero_of_the_shifts": "The blank only adds HfO₂ to HfO₂, which should shift nothing, yet its vacuum step lies 0.26 ± 0.05 V from that of the stack with no layer, for an unknown cause. So the zero of these shifts is unsure by about that much, and those from the blank were mostly more negative than the measured ones.", "threshold_shift_of_all_cells_V": {"mean": -1.656, "standard_error": 0.107, "cells": 99, "mean_from_the_stack_with_no_layer": -1.392}, "r2SCAN": {"vacuum_step_hafnia_less_silica_eV": 0.105, "slab_gap_eV": 2.069, "highest_filled_state_shares": {"O": 0.93, "Si": 0.0, "Hf": 0.06, "Cs": 0.02, "Hg": 0.0}, "lowest_empty_state_shares": {"O": 0.47, "Si": 0.03, "Hf": 0.05, "Cs": 0.01, "Hg": 0.44}, "threshold_shift_V": -1.567, "largest_force_left_eV_per_angstrom": 3.353, "dopants": {"Cs": {"effective_coordination_number": 6.18, "oxygen_bond_angstrom": 3.111, "share_of_its_oxygens_on_Si": 0.65, "share_of_its_oxygens_on_Hf": 0.43}, "Hg": {"effective_coordination_number": 2.1, "oxygen_bond_angstrom": 2.028, "share_of_its_oxygens_on_Si": 0.14, "share_of_its_oxygens_on_Hf": 0.71}}, "Si_O_Si_bridges": 46, "oxygens_on_one_Si": 5, "O_O_bonds": 0}, "structure_from_the_learned_potentials": {"cell_angstrom": [10.5, 10.5, 30.0], "elements": "O Si O O O O O O O O O O O Si Si Si O O Si Si O O O O Si Si O Si Si O Si O Si O O O O Si O Si Si O O O Si O O O O O Si O O O O O O O Si O Si O Si O O Si Si Si Si O O O Hf O O Hf Hf O O O O O O O O O O O O Hf O O O Hf O Hf O O O O O O Hf O Hf O O Hf Hf Hf O O Hf O O O Hf Hf O O O O Hf O Hf Hf O Hf O Hf O Hf O O Hf Hf O O O Hf O O O Hf O Cs O Hg Cs Hg O O Cs Hg O Hg O Cs", "tags": "01100111000100001100110111110001100100111000001010010110000111100011001111121122222111212221111211212221112211212222112211212122112221122211121211111111111111", "positions_angstrom": [[9.02, 7.674, 6.208], [8.02, 7.928, 12.63], [3.279, 7.692, 10.957], [6.569, 7.898, 8.818], [5.704, 0.952, 7.86], [1.64, 9.252, 15.694], [4.222, 2.365, 16.621], [2.493, 1.674, 9.942], [7.184, 9.766, 6.27], [5.627, 4.313, 5.642], [6.888, 3.154, 7.526], [1.942, 4.251, 10.768], [9.786, 10.264, 6.168], [10.114, 6.482, 6.546], [3.222, 9.884, 6.488], [6.782, 3.162, 5.898], [7.532, 9.603, 12.633], [1.198, 2.153, 12.228], [4.653, 4.762, 6.908], [9.652, 3.538, 6.182], [5.546, 5.962, 10.412], [9.607, 7.736, 13.098], [3.261, 10.345, 8.04], [5.754, 2.717, 9.918], [5.969, 5.751, 11.957], [2.026, 7.791, 9.939], [1.744, 9.431, 9.866], [10.466, 6.46, 13.689], [9.175, 4.836, 8.804], [6.327, 1.685, 5.408], [5.993, 0.391, 6.336], [5.049, 9.338, 11.878], [2.437, 8.062, 14.922], [0.166, 2.249, 6.041], [3.303, 5.57, 6.483], [0.226, 5.287, 12.582], [5.41, 5.811, 7.873], [2.508, 6.942, 6.9], [3.223, 8.636, 13.553], [5.407, 2.732, 11.513], [7.71, 8.831, 9.556], [2.224, 7.022, 8.492], [3.272, 8.268, 6.408], [9.987, 6.098, 8.138], [8.67, 9.215, 6.698], [1.891, 0.118, 5.867], [8.369, 8.134, 10.836], [4.352, 3.371, 7.744], [6.12, 1.342, 12.066], [10.084, 5.055, 5.736], [0.534, 0.724, 6.57], [9.914, 4.524, 10.207], [1.067, 7.062, 6.188], [3.512, 7.418, 15.917], [5.99, 4.108, 12.207], [8.748, 9.251, 8.32], [8.274, 3.358, 5.326], [9.363, 3.619, 7.766], [5.638, 2.512, 8.333], [3.835, 2.714, 11.84], [6.383, 10.243, 11.702], [9.569, 5.896, 14.901], [0.664, 5.239, 11.025], [4.597, 10.316, 5.768], [0.81, 0.624, 8.2], [6.348, 6.304, 9.073], [2.289, 2.703, 11.26], [4.081, 8.088, 12.301], [2.168, 0.381, 9.09], [7.698, 5.417, 9.068], [7.405, 6.376, 12.25], [0.907, 6.797, 10.602], [2.055, 4.505, 20.356], [3.516, 0.591, 20.147], [5.678, 6.315, 19.3], [2.034, 0.75, 24.241], [1.974, 9.725, 20.341], [7.315, 7.301, 17.096], [3.783, 7.149, 24.672], [3.783, 9.956, 24.613], [7.282, 9.958, 24.621], [7.284, 1.899, 24.671], [3.783, 4.706, 24.618], [7.256, 9.044, 20.935], [9.192, 3.877, 18.957], [8.22, 6.513, 20.153], [9.023, 4.753, 22.665], [5.373, 8.81, 18.973], [9.032, 7.474, 22.857], [9.032, 0.752, 24.243], [5.532, 10.001, 22.66], [9.045, 1.439, 20.098], [3.676, 5.96, 20.865], [9.128, 10.005, 20.423], [0.231, 8.928, 21.077], [2.033, 6.001, 24.245], [1.546, 3.138, 18.868], [6.366, 0.964, 19.62], [9.022, 10.002, 22.659], [2.929, 5.555, 18.52], [7.281, 4.709, 24.626], [5.532, 4.753, 22.664], [5.534, 0.751, 24.245], [2.284, 8.514, 18.842], [5.391, 4.686, 20.516], [3.742, 8.676, 21.03], [3.783, 1.897, 24.671], [0.284, 3.337, 23.145], [0.196, 9.665, 17.081], [10.362, 2.094, 18.534], [2.031, 4.748, 22.663], [0.527, 0.135, 19.162], [3.785, 8.586, 23.142], [2.034, 2.222, 22.854], [5.533, 7.474, 22.86], [2.03, 9.997, 22.658], [3.854, 7.255, 19.393], [9.414, 5.004, 20.556], [0.281, 9.956, 24.611], [0.284, 7.149, 24.671], [9.178, 9.51, 15.85], [0.371, 1.17, 16.815], [0.284, 8.586, 23.141], [8.716, 9.186, 18.681], [7.283, 3.342, 23.148], [7.227, 7.746, 19.06], [7.285, 7.15, 24.674], [3.784, 3.338, 23.145], [0.621, 5.918, 20.176], [7.456, 2.587, 19.172], [0.285, 1.897, 24.67], [9.032, 6.003, 24.248], [5.536, 2.224, 22.859], [8.378, 1.999, 17.54], [8.696, 7.58, 15.755], [5.534, 6.002, 24.249], [9.033, 2.226, 22.857], [0.282, 4.707, 24.616], [5.762, 3.637, 18.826], [5.354, 10.101, 20.508], [7.258, 3.745, 21.008], [2.033, 7.471, 22.856], [0.347, 3.533, 21.134], [7.283, 8.591, 23.145], [10.324, 7.555, 17.043], [2.524, 1.325, 14.642], [3.825, 3.448, 20.984], [4.942, 4.367, 16.673], [9.459, 1.365, 10.65], [3.685, 1.817, 18.478], [1.39, 6.984, 14.251], [7.322, 7.796, 14.245], [6.381, 10.497, 16.478], [1.28, 6.333, 17.642], [6.923, 10.169, 10.146], [5.551, 6.58, 15.42], [4.86, 6.689, 12.75], [9.083, 2.904, 14.883]]}, "structure_after_r2SCAN": {"cell_angstrom": [10.5, 10.5, 30.0], "elements": "O Si O O O O O O O O O O O Si Si Si O O Si Si O O O O Si Si O Si Si O Si O Si O O O O Si O Si Si O O O Si O O O O O Si O O O O O O O Si O Si O Si O O Si Si Si Si O O O Hf O O Hf Hf O O O O O O O O O O O O Hf O O O Hf O Hf O O O O O O Hf O Hf O O Hf Hf Hf O O Hf O O O Hf Hf O O O O Hf O Hf Hf O Hf O Hf O Hf O O Hf Hf O O O Hf O O O Hf O Cs O Hg Cs Hg O O Cs Hg O Hg O Cs", "tags": "01100111000100001100110111110001100100111000001010010110000111100011001111121122222111212221111211212221112211212222112211212122112221122211121211111111111111", "positions_angstrom": [[9.02, 7.674, 6.208], [8.054, 7.912, 12.593], [3.301, 7.666, 10.98], [6.569, 7.898, 8.818], [5.704, 0.952, 7.86], [1.909, 9.072, 15.745], [4.494, 2.432, 16.447], [2.413, 1.604, 10.068], [7.184, 9.766, 6.27], [5.627, 4.313, 5.642], [6.888, 3.154, 7.526], [1.982, 4.241, 10.71], [9.786, 10.264, 6.168], [10.114, 6.482, 6.546], [3.222, 9.884, 6.488], [6.782, 3.162, 5.898], [7.568, 9.605, 12.611], [1.266, 2.311, 12.422], [4.653, 4.762, 6.908], [9.652, 3.538, 6.182], [5.555, 5.955, 10.415], [9.692, 7.766, 13.036], [3.261, 10.345, 8.04], [5.725, 2.705, 9.917], [6.043, 5.736, 11.944], [2.072, 7.771, 9.94], [1.776, 9.405, 9.864], [10.577, 6.47, 13.589], [9.175, 4.836, 8.804], [6.327, 1.685, 5.408], [5.993, 0.391, 6.336], [5.121, 9.31, 11.79], [2.619, 7.931, 14.871], [0.166, 2.249, 6.041], [3.303, 5.57, 6.483], [0.3, 5.267, 12.538], [5.41, 5.811, 7.873], [2.508, 6.942, 6.9], [3.413, 8.622, 13.586], [5.43, 2.732, 11.512], [7.707, 8.844, 9.534], [2.224, 7.022, 8.492], [3.272, 8.268, 6.408], [9.987, 6.098, 8.138], [8.67, 9.215, 6.698], [1.891, 0.118, 5.867], [8.382, 8.134, 10.812], [4.352, 3.371, 7.744], [6.116, 1.334, 12.076], [10.084, 5.055, 5.736], [0.534, 0.724, 6.57], [9.928, 4.539, 10.196], [1.067, 7.062, 6.188], [3.65, 7.044, 15.727], [6.028, 4.102, 12.197], [8.748, 9.251, 8.32], [8.274, 3.358, 5.326], [9.363, 3.619, 7.766], [5.638, 2.512, 8.333], [3.859, 2.733, 11.842], [6.433, 10.261, 11.668], [9.711, 5.939, 14.828], [0.698, 5.218, 10.966], [4.597, 10.316, 5.768], [0.81, 0.624, 8.2], [6.348, 6.304, 9.073], [2.298, 2.726, 11.32], [4.19, 8.06, 12.27], [2.168, 0.381, 9.09], [7.698, 5.417, 9.068], [7.496, 6.344, 12.205], [0.931, 6.796, 10.596], [2.418, 4.45, 20.256], [3.902, 0.594, 20.043], [6.124, 6.42, 19.242], [2.428, 0.75, 24.082], [2.338, 9.73, 20.242], [7.405, 7.522, 16.876], [4.177, 7.149, 24.514], [4.177, 9.956, 24.454], [7.676, 9.958, 24.462], [7.678, 1.899, 24.513], [4.177, 4.706, 24.46], [7.65, 9.07, 20.726], [9.585, 3.931, 18.797], [8.73, 6.607, 19.91], [9.417, 4.753, 22.506], [5.745, 8.881, 18.787], [9.426, 7.474, 22.698], [9.426, 0.752, 24.084], [5.926, 10.001, 22.501], [9.39, 1.509, 19.958], [4.013, 5.94, 20.576], [9.535, 10.088, 20.3], [0.602, 8.91, 20.909], [2.427, 6.0, 24.087], [1.991, 3.203, 18.644], [6.717, 1.026, 19.457], [9.416, 10.001, 22.5], [3.23, 5.749, 18.175], [7.675, 4.708, 24.468], [5.926, 4.752, 22.505], [5.928, 0.751, 24.086], [2.64, 8.515, 18.728], [5.781, 4.712, 20.369], [4.15, 8.681, 20.866], [4.177, 1.897, 24.512], [0.678, 3.337, 22.986], [0.373, 9.702, 17.025], [10.745, 2.164, 18.433], [2.425, 4.748, 22.504], [0.898, 0.211, 19.127], [4.179, 8.586, 22.983], [2.428, 2.222, 22.695], [5.927, 7.474, 22.701], [2.424, 9.997, 22.499], [4.256, 7.35, 19.245], [9.782, 5.031, 20.411], [0.675, 9.956, 24.452], [0.678, 7.149, 24.512], [9.506, 9.584, 15.589], [0.761, 1.144, 16.741], [0.678, 8.586, 22.982], [9.084, 9.364, 18.477], [7.677, 3.342, 22.989], [7.656, 7.836, 18.936], [7.679, 7.15, 24.515], [4.178, 3.337, 22.986], [1.041, 5.879, 19.998], [7.822, 2.653, 19.002], [0.679, 1.897, 24.511], [9.426, 6.003, 24.09], [5.93, 2.224, 22.7], [8.805, 2.06, 17.394], [8.881, 7.696, 15.529], [5.928, 6.002, 24.09], [9.427, 2.225, 22.698], [0.676, 4.707, 24.457], [6.115, 3.685, 18.674], [5.755, 10.14, 20.361], [7.674, 3.82, 20.816], [2.427, 7.471, 22.697], [0.725, 3.487, 20.942], [7.677, 8.591, 22.986], [10.313, 7.572, 17.022], [2.913, 1.082, 14.491], [4.222, 3.455, 20.83], [4.035, 4.264, 17.135], [10.012, 0.352, 11.344], [4.085, 1.588, 18.279], [1.519, 6.978, 14.112], [7.411, 7.783, 14.169], [6.853, 10.763, 16.221], [1.302, 6.456, 17.695], [6.998, 10.214, 10.127], [5.541, 7.162, 15.859], [4.959, 6.689, 12.744], [9.784, 2.805, 14.63]]}, "run_times": ["melt and quench of 2 cells with the learned potential PET-MAD, 64 runs (158 atoms): 2,548 to 8,130 s each on 4 vCPUs (AMD EPYC, Intel Xeon).", "r²SCAN relaxation, 119 runs (158 atoms): 164 to 1,508 s each on 16 vCPUs (AMD EPYC, Intel Xeon).", "HSE06 single point, 3 runs (158 atoms): 474 to 675 s each on 16 vCPUs (AMD EPYC)."]}